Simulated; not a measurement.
{"formula": "Fr2Rh3S4", "space_group": "Fmmm", "property": "band gap", "method": {"name": "HSE06, without phonons or spin–orbit coupling", "program": "dft", "known_error": "In our one test on a magnet of a 4d or 5d metal HSE06's gap was about 2 eV wider than the measured one, and in 44 magnetic insulators of 3d metals it missed by 0.7 eV on average."}, "notes": ["The least direct gap is taken within one spin.", "HSE06's band edges were sought on its k-mesh, at points where the ground state's bands lie at or near their edges, and where its own levels pointed to a narrower gap. So a place that symmetry doesn't fix is usually taken from those bands, and is only rough.", "Spin–orbit coupling, which is left out, may change this gap.", "An atomic sphere holds only a third to three quarters of a 4d or 5d ion's spin.", "Coordinates of k are in the reciprocal axes of the conventional cell.", "The remaining notes are on the crystal's structure and ground state.", "Nearly all the compounds of Fr from which the hull is built are copies of like elements' compounds, so a missing competing phase is likelier than usual.", "The magnetic orders were compared without spin–orbit coupling, which is strong on Rh, and can change which is lowest.", "r²SCAN+rVV10 can choose the wrong magnetic order, or give one to a crystal that really has none."], "caution": "Some of these results are doubtful; see the notes after them.", "values": {"band_gap_eV": 1.27, "gap_type": "between opposite spins", "valence_top_at": "zone-boundary point k = (0, 0, 1)", "conduction_bottom_at": "near k = (0.38, 1, 0)", "least_direct_gap_eV": 1.94, "least_direct_gap_at": "near k = (0.55, 0, 1)", "band_gap_with_spin_orbit_eV": null, "sizes_of_the_largest_moments_within_atomic_spheres_μB": {"Rh": 0.74, "S": 0.12}}, "structure": {"cell": {"a": 6.066, "b": 10.371, "c": 14.937}, "sites": [["Fr", "8i", 0, 0, 0.3366], ["Rh", "4a", 0, 0, 0], ["Rh", "8e", 0.25, 0.25, 0], ["S", "16m", 0, 0.1673, 0.104]], "relaxed_in": "r²SCAN+rVV10", "starting_structure": "a guess, made by putting other elements into another crystal's structure, with its cell estimated from like compounds, by learned potentials and a fit to DFT's volumes"}, "ground_state": {"method": "r²SCAN+rVV10", "program": "dft", "energy_above_hull_meV_per_atom": 0, "band_gap_eV": 0.26, "band_gap_with_spin_orbit_eV": 0.25, "magnetic_order": "ferromagnetic", "kind_of_order_is_decided_in_this_method": false}, "notes_on_the_results": {"notes": ["The valence top is in the majority spin, and the conduction bottom in the other.", "HSE06 can hold up moments and open a false gap in a compound of a 4d or 5d metal that is really a metal, as many ruthenates and molybdates are.", "HSE06 with spin–orbit coupling isn't set up here for magnets. The change that the coupling makes in r²SCAN+rVV10 would leave a gap of 1.26 eV, but what it does to this partly filled shell there needn't hold in HSE06.", "The remaining notes are on the crystal's structure and ground state.", "The magnetic order is undecided, since the lowest states are too close to rank with confidence.", "Calculated moments can open a gap as narrow as this crystal's in one that is really a metal, as r²SCAN's do in TaSe₂, though a real gap may also be wider."]}, "run_times": {"this_property": ["HSE06 single point with band energies, 4 runs (9 atoms, 32 k-points, spin-polarised): from 26 s (bands at 6 k-points) to 43 s (bands at 11 k-points) on 16 vCPUs (Intel Xeon), summing to 2.4 min."]}}